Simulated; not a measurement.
{"material": "amorphous Si₄O₅N₂", "defect": "interstitial O", "method": "These results are calculated by density functional theory, in the hybrid HSE06 unless a key names another functional. The film is modelled by 6 periodic cells, with no surface, which were chosen from 32 for a low energy, a wide gap and few dangling bonds. First learned NEP potentials quenched them from the melt at about 4 K/ps and a chosen density, with springs against gas molecules, and the learned PET-MAD-S 1.6 annealed those. r²SCAN then aged each by keeping whichever of over 100 local disturbances lowered it, and r²SCAN+rVV10 relaxed it to zero stress. Plain r²SCAN then relaxed its atoms once more. Each site is a random hollow of a cell. The film only relaxes about the defect, and isn't melted or annealed with it. The search can move the defect by a bond or more, and to another place at each charge. Our plane-wave PAW DFT code relaxed each charge at fixed volume and spin, first in r²SCAN (500 eV) from distorted starts and from the neighbouring charges' structures, and then in HSE06 (450 eV) from the best of those, at the k-point (¼, ¼, ¼), with Γ too for the band edges. Spin–orbit coupling and zero-point motion are left out. Charged cells have Kumagai and Oba's correction, and vertical levels that of Gake et al., both in our own code, with the film's dielectric constants from perturbation theory in r²SCAN, at Γ in one to three of its cells.", "known_error": "In our tests, mostly on vacancies, H and main-group guests in oxides and nitrides, a site's thermodynamic level in HSE06 moved by 0.05 eV in VASP at the same structures (root mean square), by 0.2 in a cell four times as large, and by 0.2 with 60% more starts, which moved a mean of six sites by 0.1. Most hardly moved, and a few by 1 eV or more. Those starts moved HSE06's vertical levels by 0.4 eV, and formation energies in both HSE06 and r²SCAN by 0.2, apart from two sites in Si₃N₄. Where we compared them, HSE06's gaps of such cells lay from about 1.5 eV under measured ones (SiO₂ and AlN) to about 1 over (Nb₂O₅), so whether a level near an edge is in a real film's gap isn't settled.", "check_against_measurements": "We found no measured level of an identified defect in an amorphous nitride. In HSE06, eleven vertical levels in amorphous oxides were 0.9 eV from measured absorption, photoemission and detrapping energies (root mean square), which misses our bar of 0.6, though an absorption also has the attraction that these leave out. The error in a change was 1.2 eV, against 2.1 for predicting none. HSE06's thermodynamic levels in two silicate glasses failed against redox potentials in melts: under 80% of pairs were in order, and changes were worse than predicting none. A melt compensates each charge and these cells don't, and the errors follow the defect's charge, by about 1 eV for each unit.", "warnings": ["Some of these results are doubtful; see the notes after them."], "definitions": "A level is the Fermi level at which two relaxed charges are equal in energy, whatever barrier lies between them. A vertical level keeps the atoms of its first charge, and has no attraction between electron and hole. Each method's edges are its own highest filled and lowest empty levels of the same cell with nothing added. They can be tail states, and they and the film's own traps can lie on the miscoordinated atoms that a fast quench leaves. U is the level at which a charge gains an electron less that at which it loses one. It is given only at sites where every carrier is on or beside the defect, so its mean needn't be the difference of the mean levels. A carrier counts as spread if under about half of it lies in a sphere of 15 atoms' volume. So small a cell can't hold a shallow, hydrogen-like state. A state with no unpaired electron is spin-restricted. Each method has its own state of each charge, which is the lowest that it found, except that one with a spread carrier has to be 0.7 eV lower to count, and one with a carrier trapped elsewhere 0.5 eV. Charges that weren't tried can be lower, as the film itself can trap further carriers. A bond is any contact within 0.45 Å of the covalent radii's sum that no third atom bridges at over 80°. Formation energies have the Fermi level at the method's own valence edge, and exchange atoms with O₂ molecules. They leave out what the glass itself gained, where undoing the defect shows a gain. An atom's spin or share is that in its Voronoi cell.", "charges_tried": ["+1", "0", "−1", "−2"], "site": "4 of 6", "place_angstrom": [2.2, 6.83, 6.11], "the_host_cells_atoms_by_number_of_bonds_in_r2scan": {"N": {"3": 20}, "O": {"2": 50}, "Si": {"4": 40}}, "structure_before_relaxing_made_from_the_r2scan_host": {"lattice_angstrom": [[11.634, 0.081, 0.13], [0.072, 10.887, 0.218], [0.131, 0.229, 11.407]], "positions_angstrom": {"N1": [5.5, 7.4, 11.11], "N2": [5.78, 10.94, 4.86], "N3": [0.69, 7.97, 0.64], "N4": [2.12, 9.98, 9.23], "N5": [9.8, 7.62, 12.07], "N6": [10.91, 5.09, 2.33], "N7": [3.94, 0.5, 9.6], "N8": [4.57, 8.75, 9.26], "N9": [9.28, 4.69, 0.34], "N10": [4.95, 4.87, 10.03], "N11": [6.13, 4.45, 7.3], "N12": [11.59, 7.49, 3.46], "N13": [0.51, 0.34, 4.69], "N14": [11.84, 6.14, 11.01], "N15": [1.89, 5.86, 1.93], "N16": [-0.2, 3.01, 0.3], "N17": [7.74, 4.02, 9.64], "N18": [2.92, 6.78, 10.64], "N19": [6.68, 0.52, 10.71], "N20": [10.61, 3.16, 5.19], "O21": [3.92, 6.02, 3.93], "O22": [7.98, 4.08, 4.97], "O23": [8.92, 4.46, 7.3], "O24": [6.73, 4.95, 0.52], "O25": [9.63, 2.28, 8.35], "O26": [8.79, 9.92, 0.2], "O27": [10.57, 6.12, 5.68], "O28": [1.85, 9.17, 4.85], "O29": [2.54, 2.8, 7.56], "O30": [9.46, 2.97, 2.76], "O31": [3.2, 11.35, 3.69], "O32": [6.92, 0.56, 2.13], "O33": [2.06, 4.56, 9.42], "O34": [8.93, 7.74, 4.4], "O35": [6.54, 7.03, 8.44], "O36": [5.43, 2.13, 3.46], "O37": [8.08, 1.61, 4.38], "O38": [3.67, 5.8, 7.96], "O39": [4.35, 5.2, 1.32], "O40": [0.36, 2.37, 2.86], "O41": [11.3, 8.68, 9.73], "O42": [5.16, 6.63, 6.15], "O43": [5.59, 2.44, 9.02], "O44": [0.9, 9.08, 7.18], "O45": [1.57, 0.88, 11.17], "O46": [10.46, 4.46, 9.43], "O47": [3.73, 4.32, 5.83], "O48": [0.88, 5.04, 4.41], "O49": [5.04, 1.81, 0.3], "O50": [1.63, 2.74, 5.1], "O51": [3.3, 9.46, 11.58], "O52": [7.85, 8.63, 2.26], "O53": [4.09, 7.69, 2.33], "O54": [0.49, 4.34, 7.08], "O55": [3.92, 1.74, 5.64], "O56": [10.64, 1.11, 10.55], "O57": [4.25, 10.2, 7.05], "O58": [8.82, 10.91, 9.17], "O59": [4.41, 8.71, 4.84], "O60": [7.68, 6.39, 6.2], "O61": [1.29, 9.88, 2.48], "O62": [11.31, 11.01, 8.44], "O63": [7.36, 8.97, 9.81], "O64": [6.49, 8.84, 6.5], "O65": [10.79, 8.93, 5.56], "O66": [0.68, 2.49, 9.22], "O67": [7.64, 2.49, 0.63], "O68": [10.43, 9.51, 2.14], "O69": [8.31, 6.04, 2.57], "O70": [6.32, 7.25, 3.83], "Si71": [7.95, 4.17, 11.35], "Si72": [6.58, 1.28, 0.72], "Si73": [6.5, 7.27, 6.83], "Si74": [11.42, 4.7, 5.72], "Si75": [4.72, 7.48, 3.86], "Si76": [5.26, 1.36, 10.18], "Si77": [3.51, 6.12, 2.35], "Si78": [9.15, 8.89, 1.35], "Si79": [1.83, 10.48, 3.87], "Si80": [2.94, 2.93, 6.01], "Si81": [4.4, 1.12, 4.25], "Si82": [6.09, 8.05, 9.62], "Si83": [3.78, 10.1, 8.61], "Si84": [0.57, 9.61, 8.66], "Si85": [5.26, 9.67, 5.84], "Si86": [7.92, 10.36, 10.37], "Si87": [3.96, 8.17, 10.79], "Si88": [9.54, 5.86, 1.53], "Si89": [7.63, 4.78, 6.4], "Si90": [11.87, 8.76, 2.27], "Si91": [5.44, 5.73, 11.47], "Si92": [0.53, 9.64, 5.71], "Si93": [7.81, 7.39, 3.3], "Si94": [6.11, 3.98, 9.0], "Si95": [10.92, 4.71, 10.96], "Si96": [0.54, 5.82, 3.02], "Si97": [-0.7, 3.27, 1.98], "Si98": [10.08, 0.9, 9.03], "Si99": [10.47, 7.53, 4.8], "Si100": [3.39, 5.48, 9.53], "Si101": [2.67, 10.72, 10.69], "Si102": [0.36, 1.9, 10.71], "Si103": [11.21, 7.77, 11.09], "Si104": [0.3, 2.05, 4.48], "Si105": [6.72, 1.08, 3.67], "Si106": [1.36, 3.61, 8.29], "Si107": [9.04, 2.97, 4.35], "Si108": [9.17, 3.78, 8.72], "Si109": [1.47, 6.44, 0.34], "Si110": [4.63, 5.24, 6.79], "O111": [2.2, 6.83, 6.11]}}, "gap_in_hse06_ev": 5.61, "gap_in_r2scan_ev": 4.63, "levels": [{"charges": "+1/0", "above_valence_edge_in_hse06_ev": 0.07, "below_conduction_edge_in_hse06_ev": 5.54, "above_valence_edge_in_r2scan_ev": -0.19, "notes_on_hse06": ["Here a carrier lies mainly on the film's atoms beyond the defect's first neighbours at charge +1 and 0, in a trap that the film has anyway or that the defect made, or the defect has moved."]}, {"charges": "0/−1", "above_valence_edge_in_hse06_ev": 1.75, "below_conduction_edge_in_hse06_ev": 3.86, "above_valence_edge_in_r2scan_ev": 1.08, "notes_on_hse06": ["Here a carrier lies mainly on the film's atoms beyond the defect's first neighbours at charge 0 and −1, in a trap that the film has anyway or that the defect made, or the defect has moved."]}, {"charges": "−1/−2", "above_valence_edge_in_hse06_ev": 2.2, "below_conduction_edge_in_hse06_ev": 3.41, "above_valence_edge_in_r2scan_ev": 1.56, "notes_on_hse06": ["Here a carrier lies mainly on the film's atoms beyond the defect's first neighbours at charge −1, in a trap that the film has anyway or that the defect made, or the defect has moved."]}], "states_in_hse06": [{"charge": "+1", "unpaired_electrons": 1, "carriers": "some trapped elsewhere in the film", "lowest_of_the_charges_tried_at_fermi_levels": "below 0.07 eV", "formation_energy_in_hse06_ev": 0.15, "formation_energy_in_r2scan_ev": 0.05, "correction_included_in_hse06_ev": 0.74, "bonds_of_the_added_O": "Si at 1.61, Si at 1.62 Å", "atoms_with_most_spin": [{"atom": "N20", "spin": 0.87, "from_the_added_atom_angstrom": 5.7, "bonds": "Si at 1.73, Si at 1.73 Å"}, {"atom": "N11", "spin": 0.86, "from_the_added_atom_angstrom": 5.0, "bonds": "Si at 1.74, Si at 1.74 Å"}, {"atom": "N7", "spin": -0.47, "from_the_added_atom_angstrom": 6.2, "bonds": "Si at 1.73, Si at 1.78, Si at 1.80 Å"}, {"atom": "N8", "spin": -0.35, "from_the_added_atom_angstrom": 4.6, "bonds": "Si at 1.71, Si at 1.74, Si at 1.78 Å"}], "trapped_pairs": [{"what": "a pair of holes", "mainly_on": [{"atom": "N7", "share": 0.4, "from_the_added_atom_angstrom": 6.2, "bonds": "Si at 1.73, Si at 1.78, Si at 1.80 Å"}, {"atom": "N8", "share": 0.29, "from_the_added_atom_angstrom": 4.6, "bonds": "Si at 1.71, Si at 1.74, Si at 1.78 Å"}]}], "other_minima": [{"uncorrected_energy_over_this_in_hse06_ev": 0.0, "unpaired_electrons": 3}], "unpaired_electrons_tried_in_either_method": [1, 3], "starts": {"HSE06": 3, "r²SCAN": 29}, "largest_force_ev_per_angstrom": 0.019, "relaxed_positions_of_atoms_that_moved_over_0.15_angstrom": {"N7": [3.97, 0.38, 9.5], "N11": [6.3, 4.25, 7.29], "N13": [0.66, 0.38, 4.65], "N20": [10.31, 2.31, 5.28], "O22": [8.05, 3.85, 4.98], "O23": [9.04, 4.56, 7.28], "O27": [11.05, 6.75, 6.06], "O32": [6.7, 0.4, 2.0], "O33": [2.25, 4.46, 9.61], "O34": [8.99, 7.55, 4.58], "O35": [6.41, 6.97, 8.37], "O37": [7.97, 1.38, 4.15], "O38": [3.51, 6.15, 8.17], "O40": [0.39, 2.55, 2.98], "O42": [4.86, 6.68, 6.17], "O44": [0.76, 9.14, 7.13], "O47": [3.46, 4.44, 6.04], "O48": [0.8, 5.16, 4.48], "O50": [1.41, 2.83, 5.34], "O52": [8.01, 8.66, 2.44], "O53": [4.15, 7.58, 2.19], "O54": [0.79, 4.67, 7.29], "O55": [3.82, 1.89, 5.57], "O57": [4.13, 10.06, 6.96], "O59": [4.37, 8.7, 4.65], "O60": [7.43, 6.21, 6.11], "O64": [6.38, 8.72, 6.41], "O65": [10.72, 9.28, 5.35], "Si73": [6.3, 7.14, 6.76], "Si74": [12.38, 5.82, 6.14], "Si80": [2.8, 2.98, 6.11], "Si83": [3.69, 10.01, 8.5], "Si85": [5.18, 9.6, 5.74], "Si89": [7.72, 4.64, 6.35], "Si99": [10.55, 7.76, 4.86], "Si105": [6.56, 0.94, 3.53], "Si106": [1.47, 3.67, 8.43], "Si107": [8.94, 2.66, 4.27], "Si110": [3.49, 5.95, 6.57], "O111": [2.1, 6.64, 6.14]}}, {"charge": "0", "unpaired_electrons": 2, "carriers": "some trapped elsewhere in the film", "lowest_of_the_charges_tried_at_fermi_levels": "above 0.07 eV and below 1.75 eV", "formation_energy_in_hse06_ev": 0.22, "formation_energy_in_r2scan_ev": -0.14, "bonds_of_the_added_O": "Si at 1.62, Si at 1.62 Å", "atoms_with_most_spin": [{"atom": "N20", "spin": 0.87, "from_the_added_atom_angstrom": 5.7, "bonds": "Si at 1.73, Si at 1.73 Å"}, {"atom": "N11", "spin": 0.86, "from_the_added_atom_angstrom": 5.0, "bonds": "Si at 1.74, Si at 1.74 Å"}], "unpaired_electrons_tried_in_either_method": [0, 2], "starts": {"HSE06": 3, "r²SCAN": 26}, "largest_force_ev_per_angstrom": 0.022, "relaxed_positions_of_atoms_that_moved_over_0.15_angstrom": {"N11": [6.31, 4.25, 7.3], "N13": [0.66, 0.38, 4.65], "N20": [10.3, 2.29, 5.28], "O22": [8.06, 3.84, 4.99], "O23": [9.05, 4.57, 7.28], "O26": [8.64, 9.84, 0.2], "O27": [11.07, 6.76, 6.06], "O32": [6.69, 0.41, 1.99], "O33": [2.23, 4.43, 9.67], "O34": [8.99, 7.55, 4.58], "O37": [7.96, 1.38, 4.14], "O38": [3.5, 5.99, 8.14], "O40": [0.39, 2.55, 2.99], "O42": [4.88, 6.67, 6.19], "O44": [0.73, 9.13, 7.14], "O47": [3.46, 4.42, 5.95], "O48": [0.81, 5.16, 4.49], "O50": [1.38, 2.83, 5.37], "O52": [8.02, 8.66, 2.45], "O54": [0.79, 4.69, 7.31], "O55": [3.79, 1.87, 5.56], "O60": [7.43, 6.2, 6.09], "O63": [7.34, 8.97, 9.64], "O64": [6.39, 8.72, 6.43], "O65": [10.72, 9.29, 5.34], "O68": [10.48, 9.59, 2.01], "Si73": [6.31, 7.13, 6.78], "Si74": [12.4, 5.83, 6.15], "Si80": [2.79, 2.98, 6.11], "Si89": [7.73, 4.64, 6.36], "Si99": [10.56, 7.76, 4.86], "Si105": [6.55, 0.94, 3.52], "Si106": [1.48, 3.68, 8.45], "Si107": [8.94, 2.66, 4.27], "Si110": [3.51, 5.91, 6.55], "O111": [2.12, 6.63, 6.14]}}, {"charge": "−1", "unpaired_electrons": 1, "carriers": "some trapped elsewhere in the film", "lowest_of_the_charges_tried_at_fermi_levels": "above 1.75 eV and below 2.20 eV", "formation_energy_in_hse06_ev": 1.96, "formation_energy_in_r2scan_ev": 0.94, "correction_included_in_hse06_ev": 0.47, "bonds_of_the_added_O": "Si at 1.61, Si at 1.63 Å", "atoms_with_most_spin": [{"atom": "N11", "spin": 0.86, "from_the_added_atom_angstrom": 4.9, "bonds": "Si at 1.74, Si at 1.75 Å"}], "unpaired_electrons_tried_in_either_method": [1], "starts": {"HSE06": 2, "r²SCAN": 24}, "largest_force_ev_per_angstrom": 0.028, "relaxed_positions_of_atoms_that_moved_over_0.15_angstrom": {"N11": [6.3, 4.27, 7.31], "N13": [0.71, 0.39, 4.68], "N20": [10.34, 2.45, 5.28], "O22": [7.98, 3.82, 4.98], "O23": [9.02, 4.59, 7.29], "O26": [8.65, 9.84, 0.2], "O27": [11.08, 6.75, 6.05], "O32": [6.71, 0.42, 2.0], "O33": [2.24, 4.42, 9.63], "O34": [9.0, 7.55, 4.58], "O37": [7.99, 1.4, 4.14], "O38": [3.52, 6.02, 8.15], "O40": [0.39, 2.49, 2.95], "O42": [4.87, 6.68, 6.18], "O44": [0.73, 9.13, 7.13], "O47": [3.49, 4.41, 5.98], "O50": [1.46, 2.82, 5.26], "O52": [8.04, 8.66, 2.45], "O54": [0.79, 4.67, 7.29], "O60": [7.42, 6.2, 6.08], "O63": [7.34, 8.96, 9.65], "O64": [6.4, 8.71, 6.43], "O65": [10.73, 9.28, 5.33], "O68": [10.49, 9.6, 2.0], "Si73": [6.31, 7.12, 6.78], "Si74": [12.4, 5.8, 6.13], "Si89": [7.71, 4.62, 6.34], "Si99": [10.58, 7.76, 4.85], "Si105": [6.6, 0.97, 3.54], "Si106": [1.47, 3.65, 8.42], "Si107": [9.04, 2.67, 4.34], "Si110": [3.51, 5.9, 6.55], "O111": [2.12, 6.61, 6.14]}}, {"charge": "−2", "unpaired_electrons": 0, "lowest_of_the_charges_tried_at_fermi_levels": "above 2.20 eV", "formation_energy_in_hse06_ev": 4.16, "formation_energy_in_r2scan_ev": 2.5, "correction_included_in_hse06_ev": 0.97, "bonds_of_the_added_O": "Si at 1.62, Si at 1.62 Å", "unpaired_electrons_tried_in_either_method": [0], "starts": {"HSE06": 1, "r²SCAN": 11}, "largest_force_ev_per_angstrom": 0.019, "relaxed_positions_of_atoms_that_moved_over_0.15_angstrom": {"N11": [6.32, 4.28, 7.29], "N13": [0.73, 0.4, 4.67], "N20": [10.36, 2.46, 5.28], "O22": [8.02, 3.88, 4.99], "O23": [9.03, 4.64, 7.28], "O27": [11.11, 6.76, 6.04], "O32": [6.74, 0.43, 2.05], "O33": [2.25, 4.43, 9.63], "O34": [9.04, 7.59, 4.54], "O37": [8.01, 1.43, 4.19], "O38": [3.49, 6.04, 8.14], "O40": [0.4, 2.5, 2.95], "O42": [4.89, 6.68, 6.17], "O44": [0.74, 9.15, 7.13], "O47": [3.5, 4.4, 5.97], "O50": [1.47, 2.82, 5.25], "O52": [8.03, 8.65, 2.43], "O54": [0.81, 4.67, 7.28], "O60": [7.48, 6.26, 6.02], "O64": [6.4, 8.69, 6.45], "O65": [10.75, 9.29, 5.33], "O68": [10.5, 9.59, 2.0], "Si73": [6.35, 7.07, 6.79], "Si74": [12.42, 5.8, 6.12], "Si92": [0.56, 9.77, 5.66], "Si93": [7.91, 7.37, 3.42], "Si99": [10.6, 7.77, 4.85], "Si105": [6.62, 0.98, 3.59], "Si106": [1.48, 3.66, 8.42], "Si107": [9.04, 2.72, 4.38], "Si110": [3.54, 5.89, 6.55], "O111": [2.15, 6.6, 6.12]}}], "notes_on_the_results": {"warnings": ["HSE06 often shares a hole between two O in silica, as at five of our six sites of Al there, where spin resonance finds it on one."]}}